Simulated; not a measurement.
{"material": "amorphous SiO₂/largely crystalline HfO₂ with an oxide layer of 50% Dy and 50% P", "family": "dipole layers between amorphous silica and largely crystalline hafnia", "design": {"dopant": "Dy", "codopant": "P", "share": 50}, "added_cations_1e14_per_cm2": {"Dy": 3.63, "P": 3.63}, "method": "Learned potentials made this structure. NEP89 quenched the two films, and PET-MAD relaxed them, and then, with every mass set to 25 u, melted the middle of the stack at 5000 K, held it at 3200 K for 4.5 ps, cooled it to 1400 K in 9 ps and then to 100 K, and relaxed it. r²SCAN in our DFT code at 500 eV (PAW, Γ point, dipole correction) then relaxed it for up to 12 steps, towards 0.12 eV/Å. Atoms tagged 0 stayed where the potentials put them, and those tagged 2 moved as one body. The undoped stacks' and crystalline oxides' values were calculated beforehand in our DFT code, with the same PAW files. A threshold shift is the vacuum step of a blank, which is the same stack with a layer of HfO₂, less this stack's. The learned potential is poor for open 4f shells, so it melted Y in place of Dy, and only the DFT relaxation tells the two apart. There Dy is trivalent, with its 4f electrons held in the core, so their levels are left out of the gap. In trials with P alone, no chain of bonds joined the silica to the hafnia in 3 of 16 cells. The shift of such a cell is that of two separate faces with the oxide between them, and not of a bonded gate stack.", "check_against_measurements": "This method missed its check: for six elements, differences between mean shifts were 0.32 V off, where 0.25 was allowed and predicting no change gives 0.44. That supports a large change's direction, and not its size. The other quantities are unchecked. Measured with Dy alone, in other stacks: about −0.25 V from a 1 nm cap, of which an unknown share reached the interface (Van Elshocht et al., Journal of Vacuum Science and Technology B 27, 209, 2009). No measured shift was compared for P.", "limits": "There is no silicon channel, gate metal or fixed charge, and the layer was put at the interface by hand. The potentials have no explicit long-range electrostatics. PET-MAD's energies favour large dipoles more than r²SCAN's do, so it probably exaggerates differences between layers. The slab's free faces can set its gap. The melt's height is fixed by an assumed volume for each oxide, which the added thickness mostly repeats.", "note": "This is one small glass. Its step scatters from glass to glass by 0.6 to 1.2 V, depending on the layer, so only the mean of many is a prediction. A state's shares are as our DFT code divides it among the atoms, and another division would give other shares.", "caution": "Some of these results are doubtful; see the notes after them.", "zero_of_the_shifts": "The blank only adds HfO₂ to HfO₂, which should shift nothing, yet its vacuum step lies 0.26 ± 0.05 V from that of the stack with no layer, for an unknown cause. So the zero of these shifts is unsure by about that much, and those from the blank were mostly more negative than the measured ones. This layer's mean shift is negative from the blank and positive from the stack with no layer, so the calculation doesn't show which way it moves a threshold.", "threshold_shift_of_all_cells_V": {"mean": -0.204, "standard_error": 0.08, "cells": 128, "mean_from_the_stack_with_no_layer": 0.061}, "r2SCAN": {"vacuum_step_hafnia_less_silica_eV": -0.999, "slab_gap_eV": 3.734, "highest_filled_state_shares": {"O": 0.94, "Si": 0.0, "Hf": 0.02, "P": 0.0, "Dy": 0.03}, "lowest_empty_state_shares": {"O": 0.45, "Si": 0.0, "Hf": 0.55, "P": 0.0, "Dy": 0.0}, "threshold_shift_V": -0.641, "largest_force_left_eV_per_angstrom": 0.115, "dopants": {"Dy": {"effective_coordination_number": 4.53, "oxygen_bond_angstrom": 2.19, "share_of_its_oxygens_on_Si": 0.17, "share_of_its_oxygens_on_Hf": 0.5}, "P": {"effective_coordination_number": 3.92, "oxygen_bond_angstrom": 1.535, "share_of_its_oxygens_on_Si": 0.19, "share_of_its_oxygens_on_Hf": 0.44}}, "Si_O_Si_bridges": 44, "oxygens_on_one_Si": 8, "O_O_bonds": 0}, "HSE06_on_that_structure": {"vacuum_step_hafnia_less_silica_eV": -1.095, "slab_gap_eV": 4.741}, "structure_from_the_learned_potentials": {"cell_angstrom": [10.5, 10.5, 30.0], "elements": "O O Si O Si O Si O O O O Si O Si O O Si O O O O O O Si O O O O Si O O O Si Si Si O O Si O O Si O Si O O Si Si O O Si O Si Si O Si Si O O O O O O O O O O O Si O O Si Si O O Hf Hf O O O Hf Hf O O O O Hf Hf O Hf O Hf Hf O O O O O O O Hf Hf O O O O O O O O O Hf Hf O O O Hf Hf O O Hf O Hf O O O O Hf O Hf Hf O Hf Hf O O O O O Hf O Hf O O O O P Dy O O O O O O O O Dy P Dy P O O O Dy O P O O O", "tags": "000011001110110101010000001100001000010110110011101011110100011001001010111221221112122122212111212211112111122112121222212221112221122212121221111111111111111111111111", "positions_angstrom": [[2.664, 7.051, 7.615], [5.564, 3.476, 8.087], [6.219, 0.589, 7.117], [2.446, 10.055, 9.027], [5.197, 4.667, 13.181], [8.682, 1.876, 10.436], [6.163, 3.412, 6.586], [1.375, 8.033, 5.582], [8.901, 8.405, 11.838], [6.788, 6.492, 10.172], [9.381, 6.728, 9.94], [8.824, 4.387, 7.404], [5.134, 5.962, 12.224], [5.045, 2.392, 11.482], [7.292, 1.156, 8.229], [0.403, 6.8, 12.302], [5.41, 6.345, 6.093], [4.241, 7.083, 10.008], [6.736, 7.254, 5.783], [0.114, 0.199, 10.13], [0.376, 8.959, 7.834], [8.032, 5.595, 8.084], [9.531, 3.603, 8.644], [0.558, 3.048, 8.666], [3.46, 4.846, 8.665], [6.916, 9.828, 6.382], [5.817, 3.326, 12.524], [6.042, 1.579, 10.543], [0.179, 8.973, 6.236], [4.008, 6.889, 5.399], [3.392, 2.081, 8.687], [5.607, 4.732, 5.769], [2.4, 4.74, 14.496], [7.649, 8.38, 6.574], [3.836, 6.4, 8.542], [9.908, 4.815, 6.264], [5.872, 1.86, 6.12], [10.242, 1.618, 10.796], [5.21, 6.528, 7.691], [0.819, 8.358, 10.368], [0.607, 2.415, 13.714], [7.77, 8.082, 8.185], [5.546, 7.029, 11.05], [2.624, 6.344, 14.513], [9.162, 8.438, 5.937], [3.307, 0.58, 8.064], [7.986, 6.782, 9.136], [7.532, 10.044, 10.443], [1.075, 3.999, 13.796], [0.934, 4.253, 6.158], [3.763, 4.192, 13.77], [4.21, 3.451, 8.95], [7.414, 1.04, 9.868], [7.661, 10.279, 13.195], [0.915, 9.545, 9.282], [7.536, 9.282, 11.893], [0.987, 2.714, 5.537], [4.323, 3.484, 10.551], [1.383, 4.032, 7.688], [1.86, 5.415, 5.525], [4.829, 0.07, 7.813], [0.806, 2.745, 10.222], [10.392, 1.799, 12.39], [2.594, 0.757, 6.609], [7.766, 3.491, 6.605], [10.022, 2.175, 14.876], [0.278, 0.039, 5.729], [2.464, 6.873, 5.995], [6.138, 8.365, 11.814], [0.528, 1.597, 7.918], [10.11, 7.535, 11.149], [1.073, 1.298, 6.388], [4.082, 4.456, 18.36], [0.181, 8.878, 14.736], [7.321, 5.621, 20.854], [2.439, 8.585, 24.181], [0.969, 8.588, 22.787], [4.752, 1.694, 18.487], [8.94, 8.596, 22.58], [2.441, 1.584, 24.18], [5.406, 8.412, 19.699], [5.94, 3.566, 16.396], [5.38, 6.635, 21.06], [1.293, 10.337, 24.601], [7.331, 7.677, 20.111], [2.44, 5.082, 24.178], [10.357, 3.335, 23.065], [9.609, 9.108, 18.453], [7.694, 5.087, 24.165], [3.738, 6.834, 24.55], [5.103, 6.836, 23.075], [8.643, 2.013, 20.456], [3.737, 10.335, 24.556], [6.51, 5.145, 19.188], [7.879, 10.444, 20.08], [5.515, 9.047, 15.64], [8.94, 1.586, 22.583], [7.421, 2.133, 18.734], [0.972, 5.084, 22.782], [5.101, 10.336, 23.077], [4.08, 1.454, 20.361], [6.265, 4.972, 14.394], [4.95, 10.155, 20.8], [10.063, 4.54, 18.481], [3.686, 8.59, 22.595], [9.775, 1.402, 18.742], [7.659, 3.636, 20.903], [4.789, 3.346, 20.785], [4.11, 7.037, 19.037], [6.215, 8.587, 22.781], [5.104, 3.335, 23.074], [9.819, 8.345, 16.356], [10.309, 3.193, 20.972], [6.218, 1.584, 22.788], [10.351, 10.265, 20.948], [10.359, 6.836, 23.063], [9.01, 8.738, 20.37], [8.99, 6.839, 24.533], [6.547, 10.334, 24.599], [7.692, 8.587, 24.166], [8.943, 5.088, 22.58], [3.983, 5.304, 20.17], [1.293, 3.336, 24.601], [8.989, 10.339, 24.543], [3.689, 1.583, 22.594], [9.755, 6.712, 20.806], [8.126, 0.298, 17.977], [2.069, 5.397, 20.097], [7.695, 1.585, 24.17], [10.355, 10.339, 23.068], [3.738, 3.331, 24.55], [8.284, 0.894, 14.787], [0.84, 0.291, 19.263], [6.218, 5.087, 22.78], [6.548, 3.339, 24.596], [1.296, 6.833, 24.596], [2.206, 1.449, 19.98], [8.988, 3.337, 24.536], [0.204, 4.991, 20.182], [3.689, 5.082, 22.594], [5.885, 3.42, 18.395], [0.971, 1.587, 22.786], [6.549, 6.838, 24.594], [6.57, 9.023, 17.919], [9.224, 10.472, 16.297], [2.564, 9.107, 18.009], [1.625, 8.008, 13.559], [7.359, 2.694, 14.506], [3.924, 1.404, 12.158], [2.874, 9.852, 13.13], [6.945, 0.86, 16.352], [2.382, 7.975, 17.016], [7.826, 8.015, 16.005], [5.71, 6.853, 16.785], [4.235, 0.956, 14.594], [3.604, 6.121, 16.96], [6.392, 8.18, 16.521], [4.838, 0.424, 16.584], [3.28, 0.763, 13.445], [8.206, 4.569, 15.934], [1.858, 8.922, 19.359], [2.21, 4.415, 16.077], [10.361, 4.469, 16.41], [2.021, 1.604, 13.824], [7.002, 3.932, 15.321], [1.922, 10.413, 17.441], [10.43, 6.533, 16.392], [4.065, 9.468, 18.229]]}, "structure_after_r2SCAN": {"cell_angstrom": [10.5, 10.5, 30.0], "elements": "O O Si O Si O Si O O O O Si O Si O O Si O O O O O O Si O O O O Si O O O Si Si Si O O Si O O Si O Si O O Si Si O O Si O Si Si O Si Si O O O O O O O O O O O Si O O Si Si O O Hf Hf O O O Hf Hf O O O O Hf Hf O Hf O Hf Hf O O O O O O O Hf Hf O O O O O O O O O Hf Hf O O O Hf Hf O O Hf O Hf O O O O Hf O Hf Hf O Hf Hf O O O O O Hf O Hf O O O O P Dy O O O O O O O O Dy P Dy P O O O Dy O P O O O", "tags": "000011001110110101010000001100001000010110110011101011110100011001001010111221221112122122212111212211112111122112121222212221112221122212121221111111111111111111111111", "positions_angstrom": [[2.664, 7.051, 7.615], [5.564, 3.476, 8.087], [6.219, 0.589, 7.117], [2.446, 10.055, 9.027], [5.5, 4.582, 13.078], [8.691, 1.844, 10.459], [6.163, 3.412, 6.586], [1.375, 8.033, 5.582], [8.906, 8.268, 11.771], [6.853, 6.488, 10.162], [9.472, 6.749, 9.77], [8.824, 4.387, 7.404], [5.304, 5.918, 12.205], [5.169, 2.366, 11.439], [7.292, 1.156, 8.229], [0.378, 6.553, 12.122], [5.41, 6.345, 6.093], [4.267, 7.052, 10.024], [6.736, 7.254, 5.783], [0.068, 0.146, 10.049], [0.376, 8.959, 7.834], [8.032, 5.595, 8.084], [9.531, 3.603, 8.644], [0.558, 3.048, 8.666], [3.46, 4.846, 8.665], [6.916, 9.828, 6.382], [6.136, 3.315, 12.302], [6.04, 1.458, 10.472], [0.179, 8.973, 6.236], [4.008, 6.889, 5.399], [3.392, 2.081, 8.687], [5.607, 4.732, 5.769], [2.676, 4.527, 14.224], [7.649, 8.38, 6.574], [3.836, 6.4, 8.542], [9.908, 4.815, 6.264], [5.872, 1.86, 6.12], [10.256, 1.548, 10.768], [5.21, 6.528, 7.691], [0.885, 8.349, 10.424], [0.826, 2.113, 13.642], [7.77, 8.082, 8.185], [5.607, 7.006, 11.032], [2.716, 6.061, 13.871], [9.162, 8.438, 5.937], [3.307, 0.58, 8.064], [8.018, 6.788, 9.106], [7.622, 9.981, 10.384], [1.384, 3.652, 13.62], [0.934, 4.253, 6.158], [4.137, 3.977, 13.708], [4.21, 3.451, 8.95], [7.45, 0.988, 9.85], [7.765, 10.19, 13.115], [0.932, 9.508, 9.28], [7.59, 9.207, 11.825], [0.987, 2.714, 5.537], [4.364, 3.444, 10.551], [1.383, 4.032, 7.688], [1.86, 5.415, 5.525], [4.829, 0.07, 7.813], [0.797, 2.701, 10.216], [10.507, 1.55, 12.358], [2.594, 0.757, 6.609], [7.766, 3.491, 6.605], [10.258, 1.972, 14.839], [0.278, 0.039, 5.729], [2.464, 6.873, 5.995], [6.157, 8.364, 11.765], [0.528, 1.597, 7.918], [10.126, 7.434, 11.072], [1.073, 1.298, 6.388], [4.464, 3.648, 18.313], [0.675, 8.521, 14.477], [7.869, 4.982, 20.57], [2.997, 7.841, 23.968], [1.527, 7.844, 22.575], [5.24, 0.966, 18.307], [9.498, 7.852, 22.368], [2.999, 0.839, 23.968], [5.822, 7.675, 19.438], [6.207, 3.486, 16.294], [5.9, 5.922, 20.851], [1.851, 9.592, 24.389], [7.744, 7.063, 19.747], [2.998, 4.337, 23.966], [10.915, 2.59, 22.852], [10.034, 8.584, 18.195], [8.252, 4.342, 23.952], [4.296, 6.09, 24.338], [5.661, 6.091, 22.862], [9.191, 1.337, 20.275], [4.295, 9.59, 24.343], [6.988, 4.434, 18.959], [8.37, 9.822, 19.918], [5.945, 8.49, 15.411], [9.498, 0.841, 22.37], [7.91, 1.548, 18.6], [1.53, 4.34, 22.569], [5.659, 9.591, 22.865], [4.566, 0.69, 20.171], [6.578, 4.864, 14.293], [5.467, 9.408, 20.587], [10.662, 3.809, 18.21], [4.244, 7.845, 22.382], [10.268, 0.725, 18.583], [8.296, 3.032, 20.658], [5.319, 2.588, 20.604], [4.512, 6.244, 18.912], [6.773, 7.842, 22.569], [5.662, 2.59, 22.862], [10.252, 8.001, 16.061], [10.889, 2.45, 20.759], [6.776, 0.839, 22.576], [10.891, 9.478, 20.712], [10.917, 6.091, 22.851], [9.432, 8.084, 20.102], [9.548, 6.094, 24.32], [7.105, 9.589, 24.387], [8.25, 7.842, 23.954], [9.501, 4.343, 22.367], [4.399, 4.563, 20.092], [1.851, 2.591, 24.389], [9.547, 9.594, 24.331], [4.247, 0.838, 22.382], [10.001, 5.936, 20.461], [8.496, -0.223, 17.791], [2.486, 4.727, 20.031], [8.253, 0.84, 23.958], [10.913, 9.594, 22.855], [4.296, 2.587, 24.338], [8.48, 0.715, 14.687], [1.289, -0.498, 18.981], [6.776, 4.342, 22.568], [7.106, 2.595, 24.383], [1.854, 6.088, 24.384], [2.718, 0.592, 19.713], [9.546, 2.593, 24.323], [0.63, 4.261, 19.956], [4.247, 4.337, 22.382], [6.32, 2.728, 18.203], [1.529, 0.842, 22.573], [7.107, 6.093, 24.382], [7.022, 8.665, 17.668], [9.475, 10.083, 16.025], [3.009, 8.232, 17.747], [1.91, 7.777, 13.013], [7.554, 2.525, 14.403], [4.106, 1.432, 12.243], [3.185, 9.665, 12.77], [7.188, 0.574, 16.235], [3.048, 7.104, 16.758], [8.268, 7.56, 15.747], [6.255, 6.448, 16.845], [4.392, 0.538, 14.561], [4.327, 5.296, 16.879], [6.878, 7.729, 16.335], [5.137, -0.249, 16.43], [3.492, 0.506, 13.354], [8.535, 4.352, 15.805], [2.22, 8.049, 19.046], [2.574, 4.257, 15.818], [10.738, 4.158, 16.164], [2.159, 1.192, 13.799], [7.292, 3.791, 15.21], [2.338, 9.517, 17.13], [10.782, 6.208, 16.334], [4.472, 8.72, 18.067]]}, "notes_on_the_results": {"known_limit": "Where our DFT code holds a lanthanide's 4f shell in the core, it uses pslibrary's PAW files with an added f projector. That projector was set by agreement with VASP, so a repeat in VASP isn't wholly independent. "}, "run_times": ["melt and quench of 2 cells with the learned potential PET-MAD, 64 runs (168 atoms): 2,572 to 6,268 s each on 4 vCPUs (AMD EPYC, Intel Xeon).", "r²SCAN relaxation in our DFT code, 128 runs (168 atoms): 143 to 1,090 s each on 16 vCPUs (AMD EPYC, Intel Xeon).", "HSE06 single point in our DFT code, 4 runs (168 atoms): 658 to 1,428 s each on 16 vCPUs (AMD EPYC, Intel Xeon)."]}